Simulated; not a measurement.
{"formula": "AuInSnSe3", "space_group": "Cmcm", "property": "large polarons", "method": {"name": "r²SCAN+rVV10, by Fröhlich's model and Feynman's solution of it, from the band masses, the Born charges and the vibrations at Γ, with the response to a field in r²SCAN", "program": "dft", "known_error": "In our tests on six simple semiconductors and halides, the electrons' coupling lay within 20% of the value that follows from measurements in five (listed by Devreese, arXiv:cond-mat/0004497) and was half of it in CuCl (whose measured phonon we took from memory), and holes, edges of d or f bands and compounds of Pb, Bi or Po weren't tested."}, "notes": ["Masses are in electron masses, at the polar phonons' energy from each band edge, and α is the Fröhlich coupling. The model leaves out short-range forces, which can trap a carrier whatever its α.", "Here k is in the reciprocal vectors of the cell that is given."], "caution": "Some of these results are doubtful; see the notes after them.", "structure": {"cell": {"a": 3.977, "b": 14.093, "c": 10.732}, "sites": [["Au", "4c", 0, 0.339, 0.25], ["In", "4a", 0, 0, 0], ["Sn", "4c", 0, 0.6898, 0.25], ["Se", "4c", 0, 0.0508, 0.25], ["Se", "8f", 0, 0.3671, 0.0232]], "relaxed_in": "r²SCAN+rVV10", "starting_structure": "a calculated one from the Open Quantum Materials Database"}, "values": {"electron_frohlich_coupling": null, "electron_polaron_binding_meV": null, "electron_polaron_mass_m_e": null, "hole_frohlich_coupling": null, "hole_polaron_binding_meV": null, "hole_polaron_mass_m_e": null, "mean_longitudinal_polar_phonon_meV": null}, "ground_state": {"method": "r²SCAN+rVV10", "program": "dft", "energy_above_hull_meV_per_atom": 29, "magnetic_order": "none"}, "notes_on_the_results": {"notes": ["A polar vibration is so soft that the coupling depends on small errors in the forces. The lowest polar one lies at 18 cm⁻¹, and its kinetic energy is 38% Sn, 30% In and 27% Se. Adding (2.5 meV)² to the square of each vibration's energy changes the coupling by more than our limit of 8%.", "ε∞ is 13.89 and ε₀ is too large to be sure of, and 1/ε∞ − 1/ε₀, as a mean over directions, is 0.0461. The longitudinal polar modes that screen most lie between 3 and 26 meV. One mean stands for them only roughly. Of all this, only ε∞ counts as a value.", "Electrons, at a point near k = (0.3, 1, 0): the conductivity mass is 0.39, and α uses ⟨√m⟩² = 0.43. Summed over the polar modes, α is 1.13, and with a mean phonon of 11 meV the length √(ħ/2mω) is 28.1 Å. The polaron is bound by 13.0 meV, and its mass is 0.49. With the band's anisotropy, the coupling is taken to add to the polaron's mass as α = 1.30 would in a round band. By direction and band, the masses run from about 0.25 to 1.1 or more, so one mass stands for them only roughly. None of these numbers for the electrons counts as a value, since they rest on that soft vibration, and since in r²SCAN+rVV10 another valley at Γ, or a flat stretch of the band, lies within 0.05 eV of their edge, and the model leaves that out.", "Holes, at a point near k = (0, 0, 0.25): the conductivity mass is 0.33, and α uses ⟨√m⟩² = 0.39. Summed over the polar modes, α is 1.10, and with a mean phonon of 12 meV the length √(ħ/2mω) is 29.0 Å. The polaron is bound by 12.8 meV, and its mass is 0.42. With the band's anisotropy, the coupling is taken to add to the polaron's mass as α = 1.35 would in a round band. By direction and band, the masses run from about 0.16 to 1.5 or more, so one mass stands for them only roughly. None of these numbers for the holes counts as a value, since they rest on that soft vibration.", "Spin–orbit coupling is left out. Where an edge is made of the levels of Au or In or Sn or Se, other than s levels, it can change that carrier's mass severalfold, and the other values change with the mass.", "The lowest vibration at Γ, at 18 cm⁻¹, is too near zero to tell whether the crystal would distort.", "With so narrow a calculated gap, ε∞ and a light band's mass can be far off, and the polarons' values with them.", "The remaining notes are on the crystal's structure and ground state.", "In r²SCAN+rVV10, a gap as narrow as this crystal's is often half the real one, or less."]}, "run_times": {"this_property": ["r²SCAN+rVV10 finite-difference Γ-point phonons with their ground state, 2 runs (12 atoms): 2.5 min (144 k-points) and 10 min (600 k-points) on 16 vCPUs.", "r²SCAN DFPT permittivity and Born charges with their ground state (12 atoms, 144 k-points, further k-points of its own for the field's response): 1.7 min on 16 vCPUs (Intel Xeon).", "r²SCAN+rVV10 single point with band energies, 2 runs (12 atoms, 96 k-points): 14 s (bands at 105 k-points) and 19 s (bands at 99 k-points) on 16 vCPUs.", "r²SCAN+rVV10 single point with band energies, 3 runs (12 atoms, 96 k-points): from 17 s to 25 s (both of those: bands at 4 k-points) on 4 vCPUs (Intel Xeon), summing to 61 s.", "Together these used 4.1 vCPU-hours."]}}